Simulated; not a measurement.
{"formula": "VO(SO4)", "space_group": "P4/n", "property": "dielectric response", "method": {"name": "r²SCAN+U+rVV10 (U = 1 eV on V) finite displacements for the vibrations and the Born charges, by forces and Berry phases, and HSE06 perturbation theory for the electronic permittivity, at 0 K, in its magnetic order", "program": "dft", "known_error": "In our tests of this method on magnetic insulators in which HSE06 gave a value, most of them with a U, the electronic permittivity was typically 5% from the measured one (12 crystals, whose mean errors reached 10%), and the static one typically 7% (15, many measured at room temperature, whose mean errors reached 21%)."}, "notes": ["Perturbation theory here doesn't take r²SCAN with spin, so the electronic permittivity is HSE06's, on the same structure.", "The indices and the reflectance, at normal incidence, hold well below the gap and above the vibrations, and the polarisability is by Clausius and Mossotti's relation. A single permittivity is a mean over directions, and the single index and the reflectance follow from the mean electronic permittivity. The principal indices are listed lowest first, and the birefringence is their spread.", "Tensors have x along a and y in the plane of a and b, and a Born tensor is that of the atom at its site's listed position, with a row for each direction of the field. An element's sites are numbered in the structure's order.", "The listed frequencies are harmonic, at Γ and transverse, with each degenerate set given once. Stability away from Γ wasn't calculated.", "The remaining notes are on the crystal's structure and ground state.", "A real form can lie above another if it is made at high pressure or temperature. DFT can also misrank two forms, as r²SCAN puts rutile above anatase, and hcp Co above bcc.", "r²SCAN+U+rVV10 can choose the wrong magnetic order, or give one to a crystal that really has none.", "A U can give moments to a compound with one d electron that really has none, as it does the metal SrVO₃, and VO₂, whose ions really pair."], "caution": "The crystal's structure or ground state is in some doubt; see the notes after the results.", "values": {"static_permittivity": 6.92, "electronic_permittivity": 3.25, "ionic_permittivity": 3.68, "refractive_index": 1.8, "principal_refractive_indices": [1.769, 1.818, 1.818], "birefringence": 0.049, "reflectance_below_the_gap": 0.082, "electronic_polarisability_Å3_per_formula_unit": 7.86, "static_permittivity_tensor": [[8.2, 0, 0], [0, 8.2, 0], [0, 0, 4.38]], "electronic_permittivity_tensor": [[3.31, 0, 0], [0, 3.31, 0], [0, 0, 3.13]], "born_charges_e": [{"site": "V", "mean": 4.06, "tensor": [[4.13, -0.25, 0], [0.25, 4.13, 0], [0, 0, 3.91]]}, {"site": "S", "mean": 4.17, "tensor": [[4.94, 0.65, 0], [-0.65, 4.94, 0], [0, 0, 2.62]]}, {"site": "O1", "mean": -1.42, "tensor": [[-0.73, 0, 0], [0, -0.73, 0], [0, 0, -2.81]]}, {"site": "O2", "mean": -1.7, "tensor": [[-3.19, -0.18, -0.63], [0.02, -0.98, -0.06], [-0.29, -0.09, -0.93]]}], "infrared_active_frequencies_cm-1": [214, 230, 309, 402, 432, 601, 673, 928, 1085, 1161], "permittivity_that_each_adds": [0.02, 0.13, 1.04, 1.5, 0.0, 0.07, 0.05, 0.17, 0.63, 0.06], "other_optical_frequencies_cm-1": [133, 141, 148, 172, 219, 225, 297, 398, 471, 537, 548, 615, 661, 929, 1026, 1036, 1073, 1106], "highest_polar_longitudinal_frequency_cm-1": 1248}, "measured": ["Measured on VOSO4 (phase not stated): refractive index 1.845 (at 589 nm, greatest principal value).", "Measured on VOSO4 (phase not stated): refractive index 1.731 (at 589 nm, least principal value).", "Measured on VOSO4 (phase not stated): refractive index 1.778 (at 589 nm, middle principal value)."], "structure": {"origin_choice": 2, "cell": {"a": 6.233, "c": 3.955}, "sites": [["V", "2c", 0.25, 0.25, 0.1258], ["S", "2a", 0.25, 0.75, 0], ["O", "2c", 0.25, 0.25, 0.7216], ["O", "8g", 0.0626, 0.7042, 0.7832]], "relaxed_in": "r²SCAN+U+rVV10 (U = 1 eV on V)", "starting_structure": "a measured one from the Crystallography Open Database"}, "ground_state": {"method": "r²SCAN+U+rVV10", "program": "dft", "energy_above_hull_meV_per_atom": 11, "magnetic_order": "ferromagnetic", "kind_of_order_is_decided_in_this_method": false}, "notes_on_the_results": {"notes": ["Of the 3.68 that the ions add to the mean permittivity, 1.50 comes from the vibration at 402 cm⁻¹ (kinetic energy 62% O and 35% V), 1.04 from that at 309 cm⁻¹ (75% O and 24% V) and 0.63 from that at 1085 cm⁻¹ (55% O and 44% S). The lowest vibration that adds 0.1 or more is at 230 cm⁻¹ (46% V, 37% O and 17% S), and adds 0.13. The polar vibrations' mean frequency, weighted by what each adds and taken over inverse squares, is 393 cm⁻¹.", "The lowest optical vibration's kinetic energy is 54% O, 36% V and 10% S, and the highest one's 63% O and 36% S.", "The structure's symmetry forbids piezoelectricity.", "For comparison, the crystal was relaxed again and calculated wholly in PBEsol, with a U of 2.4 eV on V, without dispersion forces. Its volume there is 4.0% larger. That gives a mean electronic permittivity of 3.54 and a static one of 7.07, with the lowest vibration at 102 cm⁻¹. That relaxation, and any run in PBEsol with phonons or Berry phases, count in this record's times, but not in its values.", "The remaining notes are on the crystal's structure and ground state.", "The crystal lies 11 meV per atom above another structure of this formula, a measured one (COD 1557985) in space group Pnma.", "The magnetic order is undecided, since the lowest states are too close to rank with confidence.", "The gap depends on the order: in r²SCAN+U+rVV10 and on the same k-points, another state, with opposed spins and no net moment, has a gap that is 0.32 eV wider."]}, "run_times": {"this_property": ["r²SCAN+U+rVV10 finite-difference Γ-point phonons with their ground state (14 atoms, 90 k-points, spin-polarised): 6.3 min on 16 vCPUs (AMD EPYC).", "r²SCAN+U+rVV10 single point with Berry-phase polarisation, 15 runs (14 atoms, 200 k-points, spin-polarised): 21 s to 2.0 min each on 16 vCPUs, summing to 12 min.", "HSE06 single point (14 atoms, 24 k-points, spin-polarised): 38 s on 16 vCPUs (AMD EPYC).", "HSE06 DFPT permittivity and Born charges with their ground state (14 atoms, 24 k-points, spin-polarised): 5.0 min on 16 vCPUs (AMD EPYC).", "PBEsol+U single point, 5 runs (14 atoms, spin-polarised): from 4 s (45 k-points, light settings) to 10 s (216 k-points) on 4 vCPUs (AMD EPYC), summing to 29 s.", "PBEsol+U search for the lowest filling of the orbitals, 2 runs (14 atoms, 16 k-points, spin-polarised, light settings): 2 to 3 s each on 4 vCPUs (AMD EPYC).", "PBEsol+U relaxation (14 atoms, 54 k-points, spin-polarised, 8 steps): 10 s on 4 vCPUs (AMD EPYC).", "PBEsol+U single point with band energies (14 atoms, 216 k-points, bands at 67 k-points, spin-polarised): 7 s on 16 vCPUs (AMD EPYC).", "PBEsol+U single point with band energies, 2 runs (14 atoms, 216 k-points, spin-polarised): 9 s (bands at 13 k-points) and 12 s (bands at 19 k-points) on 4 vCPUs (AMD EPYC).", "PBEsol+U DFPT Γ-point phonons, permittivity and Born charges with their ground state (14 atoms, 90 k-points, 360-point k-mesh for the field's response in a reduced basis, spin-polarised): 2.9 min on 16 vCPUs (AMD EPYC).", "Together these used 7.2 vCPU-hours."]}}